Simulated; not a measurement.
{"formula": "MnCo2AuN", "space_group": "P4/mmm", "property": "plasma frequency and Fermi velocity", "method": {"name": "r²SCAN", "program": "The DFT code and BoltzTraP2 26.3.1", "known_error": "In our tests on 28 metals, its plasma frequencies missed the measured ones by 13% in the median and were mostly too high, most of all in the magnets Fe and FeSn, at 1.7 and 2.6 times the measured."}, "notes": ["BoltzTraP2 interpolated the bands from 320 irreducible k-points. The sums over the Fermi surface are at 300 K, without spin–orbit coupling. The plasma frequency is Drude's, unscreened. All electrons are taken to have one mean free path λ, which isn't calculated. Correlations that make electrons heavier are left out.", "These are the figures of the magnetic order that is given, and can change much with that order.", "The remaining notes are on the crystal's structure and ground state.", "r²SCAN can give a metal moments that are too large, or that the real one lacks, and can choose the wrong order.", "r²SCAN puts the magnetic metals Cr, Fe and Co too low in energy beside many of their compounds, so this crystal's energy above the hull may be too high."], "structure": {"cell": {"a": 3.838, "c": 3.963}, "sites": [["Mn", "1a", 0, 0, 0], ["Co", "2e", 0, 0.5, 0.5], ["Au", "1c", 0.5, 0.5, 0], ["N", "1b", 0, 0, 0.5]], "relaxed_in": "r²SCAN", "starting_structure": "a calculated one from the Alexandria database"}, "values": {"plasma_frequency_eV": 3.79, "rms_fermi_velocity_1e5_m_per_s": 3.67, "resistivity_times_mean_free_path_1e-16_ohm_m2": 14.4, "lowest_plasma_frequency_eV": 3.12, "highest_plasma_frequency_eV": 4.86, "resistivity_times_mean_free_path_along_best_axis_1e-16_ohm_m2": 8.12, "resistivity_times_mean_free_path_along_worst_axis_1e-16_ohm_m2": 23.4, "spin_polarisation_of_current_percent": 14}, "ground_state": {"method": "r²SCAN", "program": "dft", "energy_above_hull_meV_per_atom": 43, "magnetic_order": "ferromagnetic"}, "notes_on_the_results": {"notes": ["The plasma frequency is 3.12 eV in the ab plane and 4.86 along c, with a root mean square of 3.79.", "The resistivity times λ is 23.4 × 10⁻¹⁶ Ω m² in the ab plane and 8.12 along c, with a harmonic mean of 14.4.", "The mean plasma frequency is 2.87 eV for the majority spin and 2.48 eV for the minority spin, which add in squares. In these sums the two spins have 0.10 and 0.38 states per eV and atom, with root-mean-square velocities of 6.00 and 2.71 × 10⁵ m/s. With one relaxation time, the current's spin polarisation is 14%, in favour of the majority spin."]}, "run_times": {"this_property": ["r²SCAN single point with band energies (5 atoms, 1,458 k-points, bands at 128 k-points, spin-polarised): 30 s on 4 vCPUs (Intel Xeon).", "r²SCAN single point with band energies, 2 runs (5 atoms, 1,458 k-points, bands at 320 k-points, spin-polarised): 6 to 19 s each on 16 vCPUs.", "BoltzTraP2, band interpolation and Boltzmann transport, 2 runs (5 atoms): 9 s (7 bands, 128 irreducible k-points) and 9 s (6 bands, 320 irreducible k-points) on 4 vCPUs (Intel Xeon).", "Together these used 9.9 vCPU-minutes."]}}